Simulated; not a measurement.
{"formula": "Sr2CoIr", "space_group": "R3m", "property": "plasma frequency and Fermi velocity", "method": {"name": "r²SCAN+rVV10", "program": "The DFT code and BoltzTraP2 26.3.1", "known_error": "In our tests on 28 metals, its plasma frequencies missed the measured ones by 13% in the median and were mostly too high, most of all in the magnets Fe and FeSn, at 1.7 and 2.6 times the measured."}, "notes": ["BoltzTraP2 interpolated the bands from 702 irreducible k-points. The sums over the Fermi surface are at 300 K, without spin–orbit coupling. The plasma frequency is Drude's, unscreened. All electrons are taken to have one mean free path λ, which isn't calculated. Correlations that make electrons heavier are left out.", "These are the figures of the magnetic order that is given, and can change much with that order.", "The remaining notes are on the crystal's structure and ground state.", "r²SCAN puts the magnetic metals Cr, Fe and Co too low in energy beside many of their compounds, so one that has been made can seem unstable, most of all where that element is among its competing phases.", "r²SCAN+rVV10 can give a metal moments that are too large, or that the real one lacks, and can choose the wrong order."], "caution": "The crystal's structure or ground state is in some doubt; see the notes after the results.", "values": {"plasma_frequency_eV": 2.91, "rms_fermi_velocity_1e5_m_per_s": 4.1, "resistivity_times_mean_free_path_1e-16_ohm_m2": 24.9, "lowest_plasma_frequency_eV": 0.57, "highest_plasma_frequency_eV": 3.54, "resistivity_times_mean_free_path_along_best_axis_1e-16_ohm_m2": 16.8, "resistivity_times_mean_free_path_along_worst_axis_1e-16_ohm_m2": 552}, "structure": {"cell": {"a": 4.109, "c": 24.706}, "sites": [["Sr", "3a", 0, 0, 0], ["Sr", "3a", 0, 0, 0.1713], ["Co", "3a", 0, 0, 0.4189], ["Ir", "3a", 0, 0, 0.7524]], "relaxed_in": "r²SCAN+rVV10", "starting_structure": "a calculated one from the Alexandria database"}, "ground_state": {"method": "r²SCAN+rVV10", "program": "dft", "energy_above_hull_meV_per_atom": 47, "magnetic_order": "antiferromagnetic"}, "notes_on_the_results": {"notes": ["The plasma frequency is 3.54 eV in the ab plane and 0.57 along c, with a root mean square of 2.91. On their own k-mesh, these sums have 0.58 states per eV and atom at the Fermi level.", "The resistivity times λ is 16.8 × 10⁻¹⁶ Ω m² in the ab plane and 552 along c, with a harmonic mean of 24.9.", "The remaining notes are on the crystal's structure and ground state.", "Against the structure on which the magnetic orders were first compared, the lowest one's relaxation strains the crystal by up to 2.1%."]}, "run_times": {"this_property": ["r²SCAN+rVV10 single point with band energies, 7 runs (8 atoms, 1,024 k-points, spin-polarised): from 31 s (bands at 40 k-points) to 63 s (bands at 320 k-points) on 16 vCPUs (AMD EPYC), summing to 6.0 min.", "BoltzTraP2, band interpolation and Boltzmann transport, 4 runs (8 atoms): from 5 s (14 bands, 40 irreducible k-points) to 8 s (16 bands, 702 irreducible k-points) on 4 vCPUs (AMD EPYC), summing to 24 s.", "Together these used 98 vCPU-minutes."]}}